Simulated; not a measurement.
{"material": "amorphous Y₁O₁.₂₉N₀.₁₄ on 4H-SiC", "family": "amorphous insulators on GaN and silicon carbide", "design": {"channel": "4H-SiC", "host": "Y", "guest": "Y", "share": 0.1, "nitrogen": 0.1}, "what": "one cell of amorphous Y₁O₁.₂₉N₀.₁₄", "formula": "Y42N6O54", "method": "Quenched from the melt with the learned potential PET-MAD, which also gave the vibrations, and relaxed with its cell in r²SCAN (our DFT code). The gap with vibrations is from one snapshot, so its difference from the gap at rest is noisy. A gap is at Γ. It passes over one filled level for every 20 anions, and up to as many empty ones that are spread over fewer than ten atoms. The optical permittivity is from r²SCAN in VASP.", "check_against_measurements": {"summary": "Barriers for holes were compared with 18 photoemission values from three groups, mostly of simple oxides on GaN. A change of insulator within one group's values was 0.63 eV off, against 1.03 eV for predicting no change, but among the metal oxides alone it was hardly better than predicting no change. Barriers for electrons failed the same check (1.6 eV off, no better than no change), and oxynitrides, the interface's own dipole and the other properties are unchecked.", "properties": {"barrier for holes": {"bar": "missed, with an error in a change of 0.63 eV, where 0.5 was allowed and predicting no change gives 1.03", "least_change_taken_as_resolved": "0.65 eV"}}, "failed": {"barrier for electrons": "an error in a change of 1.63 eV, against a bar of 0.50 and 1.60 for predicting no change"}}, "known_limit": "Against 12 measured cases on GaN and SiC, ten of this method's conduction edges were within about 0.8 eV, as often high as low. MgO's was about 3 eV too low, and that of an oxide of Al and Ti 1.5 eV too high. So a change in the barrier for electrons between insulators was no better than predicting none.", "caveats": ["By our own rule, a cell is partly crystallised if its cations' strongest Bragg peak is over half a perfect crystal's. Glassy ones have 0.15 to 0.4 of it, and some lie between.", "The hybrid's gaps of these glasses can miss those of real films by about 2 eV either way. Silica's is 9.9 eV against a measured 8.9 (Afanas'ev and Stesmans, 2000), and MgO's barriers on GaN are 2.3 eV for holes and 0.1 for electrons, against a measured 1.2 and 2.8 (Supardan and colleagues, 2019)."], "quench_ps": 13.8, "partly_crystallised": false, "density_g_cm3": 5.04, "optical_permittivity_zz": 4.14, "gap_ev": {"r2scan": 3.223, "hse06": 4.024, "dielectric_dependent_pbe0": 4.681, "dielectric_dependent_pbe0_with_vibrations": 4.421}, "cations": {"Y": {"anions_around": 5.929, "median_bond_angstrom": 2.286}}, "largest_force_left_ev_angstrom": 0.023, "structure_from_learned_potential": {"lattice_angstrom": [[11.634, 0.0, 0.0], [0.0, 11.634, 0.0], [0.0, 0.0, 11.634]], "sites_fractional": [["O", 0.6979, 0.4016, 0.2014], ["Y", 0.0898, 0.9115, 0.3872], ["Y", 0.5409, 0.8304, 0.6008], ["Y", 0.5352, 0.3254, 0.2768], ["O", 0.147, 0.7797, 0.5266], ["O", 0.844, 0.5982, 0.5162], ["Y", 0.2042, 0.9054, 0.6671], ["Y", 0.9516, 0.8602, 0.8633], ["Y", 0.2108, 0.3428, 0.7616], ["Y", 0.4665, 0.656, 0.385], ["O", 0.2914, 0.5098, 0.7792], ["O", 0.5218, 0.9396, 0.2503], ["Y", 0.2414, 0.2016, 0.2362], ["Y", 0.1833, 0.4507, 0.3435], ["O", 0.4704, 0.4138, 0.1174], ["O", 0.106, 0.2668, 0.3617], ["O", 0.2508, 0.7505, 0.7593], ["O", 0.6348, 0.7165, 0.4781], ["Y", 0.1589, 0.8273, 0.0739], ["O", 0.3342, 0.2332, 0.8578], ["Y", 0.0722, 0.3435, 0.0494], ["Y", 0.6666, 0.5312, 0.552], ["O", 0.8676, 0.7079, 0.773], ["O", 0.5806, 0.1919, 0.8369], ["N", 0.5587, 0.1601, 0.3796], ["Y", 0.8785, 0.9999, 0.5969], ["O", 0.7859, 0.0744, 0.4466], ["Y", 0.6107, 0.8027, 0.1307], ["O", 0.1059, 0.1616, 0.1104], ["Y", 0.4133, 0.3943, 0.5218], ["N", 0.0279, 0.8801, 0.2064], ["O", 0.2171, 0.4478, 0.531], ["Y", 0.4204, 0.013, 0.4196], ["N", 0.5667, 0.9144, 0.9754], ["O", 0.5385, 0.4449, 0.9007], ["O", 0.7726, 0.4203, 0.9589], ["O", 0.3275, 0.2616, 0.6286], ["Y", 0.4673, 0.0287, 0.0995], ["O", 0.059, 0.4606, 0.9003], ["Y", 0.7924, 0.7473, 0.385], ["N", 0.5139, 0.7579, 0.7731], ["Y", 0.7048, 0.0462, 0.8874], ["Y", 0.185, 0.1863, 0.5146], ["O", 0.2096, 0.4143, 0.1499], ["Y", 0.2444, 0.621, 0.599], ["O", 0.593, 0.3503, 0.6152], ["Y", 0.9392, 0.2388, 0.7863], ["O", 0.8354, 0.9151, 0.0011], ["O", 0.0666, 0.2759, 0.6424], ["Y", 0.4703, 0.2824, 0.9762], ["O", 0.8037, 0.1502, 0.6903], ["N", 0.4376, 0.5829, 0.5749], ["Y", 0.4726, 0.5731, 0.7646], ["O", 0.3464, 0.3198, 0.3536], ["O", 0.9337, 0.3534, 0.1728], ["O", 0.0827, 0.963, 0.959], ["O", 0.844, 0.3376, 0.4514], ["O", 0.3102, 0.9386, 0.0449], ["O", 0.7494, 0.8634, 0.2405], ["Y", 0.9296, 0.1932, 0.3692], ["O", 0.0186, 0.9084, 0.6944], ["O", 0.2946, 0.0405, 0.574], ["O", 0.3519, 0.1759, 0.086], ["O", 0.2468, 0.0481, 0.3437], ["O", 0.6677, 0.5583, 0.7398], ["Y", 0.6889, 0.7622, 0.8421], ["Y", 0.9603, 0.0371, 0.0924], ["Y", 0.1639, 0.6198, 0.8725], ["Y", 0.3477, 0.5551, 0.1336], ["O", 0.1017, 0.2314, 0.8835], ["O", 0.5177, 0.6473, 0.1793], ["Y", 0.8595, 0.4654, 0.3025], ["Y", 0.7802, 0.2713, 0.0903], ["O", 0.2908, 0.6855, 0.0041], ["Y", 0.6864, 0.0472, 0.2842], ["O", 0.3032, 0.5979, 0.3085], ["Y", 0.6587, 0.1796, 0.5425], ["O", 0.7184, 0.6829, 0.0139], ["O", 0.5422, 0.0276, 0.5972], ["Y", 0.6752, 0.366, 0.7897], ["Y", 0.2216, 0.0986, 0.9537], ["O", 0.8417, 0.1307, 0.2123], ["Y", 0.3894, 0.838, 0.8944], ["N", 0.0212, 0.7151, 0.9769], ["O", 0.4164, 0.8285, 0.4679], ["O", 0.3136, 0.991, 0.8078], ["O", 0.0638, 0.5773, 0.6806], ["O", 0.0295, 0.0671, 0.4842], ["O", 0.0188, 0.5081, 0.3921], ["Y", 0.6337, 0.5166, 0.0665], ["O", 0.8249, 0.6348, 0.2417], ["O", 0.6057, 0.1754, 0.1029], ["O", 0.864, 0.4023, 0.731], ["Y", 0.967, 0.7211, 0.6092], ["Y", 0.8927, 0.542, 0.8596], ["Y", 0.9817, 0.4374, 0.5643], ["O", 0.5547, 0.4715, 0.399], ["O", 0.7635, 0.9191, 0.7579], ["Y", 0.8869, 0.7596, 0.1169], ["O", 0.9141, 0.8493, 0.4773], ["O", 0.8524, 0.1616, 0.9488], ["Y", 0.4162, 0.1223, 0.718]]}, "structure_after_r2scan": {"lattice_angstrom": [[11.664, -0.706, 0.222], [-0.706, 11.578, 0.016], [0.222, 0.016, 11.47]], "sites_fractional": [["O", 0.6998, 0.3881, 0.2136], ["Y", 0.0952, 0.9024, 0.3804], ["Y", 0.5699, 0.8659, 0.6148], ["Y", 0.5366, 0.3018, 0.2912], ["O", 0.1521, 0.771, 0.5204], ["O", 0.8162, 0.6121, 0.462], ["Y", 0.2319, 0.9093, 0.6489], ["Y", 0.9989, 0.8451, 0.8423], ["Y", 0.2081, 0.3376, 0.7883], ["Y", 0.4603, 0.7341, 0.3678], ["O", 0.2904, 0.5176, 0.7728], ["O", 0.5103, 0.9086, 0.2586], ["Y", 0.2238, 0.1886, 0.247], ["Y", 0.162, 0.4755, 0.3411], ["O", 0.4742, 0.4165, 0.1457], ["O", 0.1045, 0.2905, 0.3776], ["O", 0.2404, 0.7575, 0.7656], ["O", 0.6386, 0.7704, 0.4433], ["Y", 0.149, 0.8155, 0.09], ["O", 0.3356, 0.2422, 0.8686], ["Y", 0.0639, 0.3294, 0.0696], ["Y", 0.6388, 0.5849, 0.5286], ["O", 0.8942, 0.6999, 0.7473], ["O", 0.5874, 0.2141, 0.864], ["N", 0.5757, 0.1417, 0.3964], ["Y", 0.8981, 0.994, 0.5899], ["O", 0.7968, 0.0588, 0.4474], ["Y", 0.6149, 0.8162, 0.0949], ["O", 0.0542, 0.1529, 0.1635], ["Y", 0.4092, 0.4051, 0.5205], ["N", 0.0056, 0.8247, 0.2249], ["O", 0.2207, 0.4521, 0.5165], ["Y", 0.4072, 0.0304, 0.4188], ["N", 0.5513, 0.9494, 0.9837], ["O", 0.5337, 0.4619, 0.9121], ["O", 0.7762, 0.4268, 0.962], ["O", 0.3166, 0.2855, 0.6448], ["Y", 0.446, 0.0254, 0.1238], ["O", 0.0643, 0.4355, 0.9027], ["Y", 0.8151, 0.7681, 0.3472], ["N", 0.5291, 0.7695, 0.7818], ["Y", 0.6743, 0.0513, 0.8388], ["Y", 0.1857, 0.2038, 0.5243], ["O", 0.2101, 0.4136, 0.1566], ["Y", 0.2512, 0.6225, 0.6033], ["O", 0.5691, 0.3142, 0.6382], ["Y", 0.9327, 0.2333, 0.8081], ["O", 0.8437, 0.8807, 0.9399], ["O", 0.0693, 0.2649, 0.6636], ["Y", 0.4663, 0.2903, 0.9974], ["O", 0.8163, 0.1333, 0.6965], ["N", 0.4459, 0.5997, 0.5682], ["Y", 0.4767, 0.5832, 0.7711], ["O", 0.3486, 0.2631, 0.38], ["O", 0.9294, 0.3551, 0.1972], ["O", 0.0731, 0.9504, 0.9887], ["O", 0.8473, 0.3144, 0.4569], ["O", 0.2996, 0.9341, 0.0379], ["O", 0.7688, 0.8787, 0.1895], ["Y", 0.9377, 0.19, 0.3367], ["O", 0.0571, 0.9537, 0.6914], ["O", 0.3023, 0.0715, 0.5657], ["O", 0.3285, 0.1681, 0.093], ["O", 0.2613, 0.0121, 0.2995], ["O", 0.6644, 0.5705, 0.7186], ["Y", 0.7215, 0.7488, 0.8125], ["Y", 0.9141, 0.0215, 0.0746], ["Y", 0.18, 0.6135, 0.8862], ["Y", 0.3643, 0.5583, 0.138], ["O", 0.0917, 0.208, 0.9118], ["O", 0.5273, 0.6618, 0.1847], ["Y", 0.8377, 0.4668, 0.3258], ["Y", 0.7578, 0.264, 0.0905], ["O", 0.302, 0.6854, 0.0114], ["Y", 0.6817, 0.0205, 0.3063], ["O", 0.3067, 0.6177, 0.3063], ["Y", 0.6913, 0.1931, 0.5473], ["O", 0.7063, 0.6843, 0.997], ["O", 0.5711, 0.0509, 0.6676], ["Y", 0.667, 0.3882, 0.7923], ["Y", 0.2238, 0.0838, 0.9475], ["O", 0.8116, 0.1239, 0.2011], ["Y", 0.3943, 0.853, 0.8899], ["N", 0.027, 0.6922, 0.9667], ["O", 0.4082, 0.8614, 0.5066], ["O", 0.3237, 0.0017, 0.8012], ["O", 0.0585, 0.557, 0.6802], ["O", 0.0459, 0.0702, 0.4471], ["O", 0.0106, 0.5289, 0.4246], ["Y", 0.6475, 0.5241, 0.0967], ["O", 0.7945, 0.6181, 0.2159], ["O", 0.5711, 0.1926, 0.1247], ["O", 0.8599, 0.3866, 0.7278], ["Y", 0.9721, 0.6792, 0.5635], ["Y", 0.9222, 0.5347, 0.8449], ["Y", 0.9905, 0.4001, 0.5711], ["O", 0.5759, 0.4437, 0.4177], ["O", 0.7466, 0.895, 0.6907], ["Y", 0.8778, 0.7366, 0.0849], ["O", 0.9289, 0.8402, 0.4806], ["O", 0.8298, 0.1436, 0.955], ["Y", 0.4327, 0.1665, 0.7175]]}, "run_times": ["r²SCAN and HSE06 on the channel's crystal in our DFT code (8 atoms): 8 s on 16 vCPUs (Intel Xeon).", "melt, quench and vibrations of the glass with PET-MAD, 6 runs (102 atoms): 1,821 to 2,378 s each on 4 vCPUs (AMD EPYC).", "r²SCAN relaxation of the glass in our DFT code, 6 runs (102 atoms): 200 to 579 s each on 16 vCPUs (AMD EPYC, Intel Xeon).", "levels of the glass in our DFT code, once with HSE06 and twice with dielectric-dependent PBE0, 6 runs (102 atoms): 327 to 630 s each on 16 vCPUs (AMD EPYC, Intel Xeon).", "melt and quench of the insulator on the channel with PET-MAD, 10 runs (272 atoms): 555 to 1,531 s each on 16 vCPUs (AMD EPYC, Intel Xeon).", "r²SCAN relaxation of the stack in our DFT code, 10 runs (368 atoms): 275 to 807 s each on 16 vCPUs (AMD EPYC, Intel Xeon)."]}